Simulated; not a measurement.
{"formula": "CsYPtTe3", "space_group": "P2_1/m", "property": "plasma frequency and Fermi velocity", "method": {"name": "r²SCAN+rVV10", "program": "The DFT code and BoltzTraP2 26.3.1", "known_error": "In our tests on 28 metals, its plasma frequencies missed the measured ones by 13% in the median and were mostly too high, most of all in the magnets Fe and FeSn, at 1.7 and 2.6 times the measured."}, "notes": ["BoltzTraP2 interpolated the bands from 384 irreducible k-points. The sums over the Fermi surface are at 300 K, without spin–orbit coupling. The plasma frequency is Drude's, unscreened. All electrons are taken to have one mean free path λ, which isn't calculated. Correlations that make electrons heavier are left out."], "caution": "Some of these results are doubtful; see the notes after them.", "structure": {"cell": {"a": 9.537, "b": 4.603, "c": 10.45, "beta": 115.49}, "sites": [["Cs", "2e", 0.0338, 0.25, 0.2913], ["Y", "2e", 0.4286, 0.25, 0.1331], ["Pt", "2e", 0.4971, 0.25, 0.6544], ["Te", "2e", 0.3232, 0.25, 0.805], ["Te", "2e", 0.6315, 0.25, 0.4801], ["Te", "2e", 0.7879, 0.25, 0.8905]], "relaxed_in": "r²SCAN+rVV10", "starting_structure": "a calculated one from the Open Quantum Materials Database"}, "values": {"plasma_frequency_eV": 0.32, "rms_fermi_velocity_1e5_m_per_s": 2.01, "resistivity_times_mean_free_path_1e-16_ohm_m2": null, "lowest_plasma_frequency_eV": 0.11, "highest_plasma_frequency_eV": 0.5, "resistivity_times_mean_free_path_along_best_axis_1e-16_ohm_m2": 493, "resistivity_times_mean_free_path_along_worst_axis_1e-16_ohm_m2": null}, "ground_state": {"method": "r²SCAN+rVV10", "program": "dft", "energy_above_hull_meV_per_atom": 83, "magnetic_order": "none"}, "notes_on_the_results": {"notes": ["The plasma frequency is 0.50 eV along b, 0.20 at 3° from c and 0.11 at 3° from the normal to the bc plane, with a root mean square of 0.32. On their own k-mesh, these sums have 0.033 states per eV and atom at the Fermi level.", "The resistivity times λ is 493 × 10⁻¹⁶ Ω m² along b, 2000 at 4° from c and 5200 at 4° from the normal to the bc plane, with a harmonic mean of 1100. A product of over 999 isn't given as a value, since it is only rough, and the k-mesh's noise can make it far too low.", "A plasma frequency under 0.2 eV may be mostly the k-mesh's noise.", "In this method it has few carriers, whose number rests on a slight overlap of the bands, so these figures are only rough.", "The remaining notes are on the crystal's structure and ground state.", "The ground state's bands, in r²SCAN+rVV10, touch or overlap only slightly, and that functional can close a real gap."]}, "run_times": {"this_property": ["r²SCAN+rVV10 single point with band energies, 5 runs (12 atoms, 120 k-points): from 24 s (bands at 59 k-points) to 63 s (bands at 384 k-points) on 16 vCPUs (Intel Xeon), summing to 3.6 min.", "BoltzTraP2, band interpolation and Boltzmann transport, 3 runs (12 atoms, 4 bands): from 2 s (150 irreducible k-points) to 3 s (59 irreducible k-points) on 4 vCPUs (AMD EPYC), summing to 7 s.", "Together these used 59 vCPU-minutes."]}}